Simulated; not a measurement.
{"series": "Monolayers of SnS's type, with Si and Se above, X and Te below", "what_changes": "the element X", "about": "These values are gathered from the members' own records, and the series may have further members that aren't given here. A pair of members is compared in the methods that have both. The methods disagree on it if two put it in opposite orders, each by more than any stated margin, and it's otherwise too close to tell if one is within that margin. Signs are counted likewise. A percentage is null where the mean size is within the margin. Agreement between methods doesn't show that they're right.", "quantities": [{"quantity": "the size of the polarisation along x, in pC/m", "methods_and_checks": ["Plane-wave PAW DFT in VASP, for free-standing layers with static nuclei, each in its method's own structure. Any values in HSE06 or the RPA are instead single points on the r²SCAN+rVV10 structures. Each layer's type of structure is assumed, and it may never have been made in that form. The layer has two puckered planes, in a rectangular cell of 4 atoms. Its polar shift is the metals' along x (armchair), against the chalcogens that they face across the layer. The barrier is the top of the path over the polar form, with that form's lattice held. A free lattice could instead turn its polar axis by way of the form with the shift along the diagonal, which lies far lower. Polarisations, energies and gaps weren't checked against measurements. r²SCAN+rVV10's polar displacements are 21% off those measured in bulk crystals."], "members": [{"member": "SiGeSeTe (Si and Se above, Ge and Te below)", "note": "In r²SCAN+rVV10, r²SCAN, PBEsol and LDA another form lies lower. In PBEsol and LDA its energies are single points with 20×20 k-points, which is finer than in most cases. Its own record lists a doubt.", "r²SCAN+rVV10": 507.0, "r²SCAN": 537.0, "PBEsol": 366.0, "LDA": 367.0, "HSE06": 501.0}, {"member": "Si₂SeTe (Si and Se above, Si and Te below)", "note": "In r²SCAN+rVV10, r²SCAN, PBEsol and LDA another form lies lower. In PBEsol and LDA its energies are single points with 20×20 k-points, which is finer than in most cases. In PBEsol with spin–orbit coupling and LDA a gap is under 0.15 eV, or closed. So small a gap is rough, since the k-mesh and the smearing can move it by a few hundredths of an eV or more. Its own record lists a doubt.", "r²SCAN": 562.0, "PBEsol": 391.0, "LDA": 392.0}, {"member": "SnSiSeTe (Si and Se above, Sn and Te below)", "note": "In r²SCAN+rVV10, r²SCAN, PBEsol and LDA another form lies lower. Its own record lists a doubt.", "r²SCAN+rVV10": 481.0, "r²SCAN": 496.0, "PBEsol": 368.0, "LDA": 366.0, "HSE06": 478.0}], "agreement": {"margin": 2.0, "all methods": {"on_each_member's_sign": {"agree": 3, "disagree": 0}, "on_each_pair's_order": {"agree": 2, "disagree": 0, "too_close_to_tell": 1}}, "PBEsol against r²SCAN": {"on_each_member's_sign": {"agree": 3, "disagree": 0}, "on_each_pair's_order": {"agree": 2, "disagree": 0, "too_close_to_tell": 1}, "mean_difference": -157.0, "mean_absolute_difference_as_percent_of_the_mean_size": 29.5, "mean_absolute_difference_in_changes_between_members_as_percent_of_their_mean_size": 65.2}, "LDA against r²SCAN": {"on_each_member's_sign": {"agree": 3, "disagree": 0}, "on_each_pair's_order": {"agree": 2, "disagree": 0, "too_close_to_tell": 1}, "mean_difference": -157.0, "mean_absolute_difference_as_percent_of_the_mean_size": 29.5, "mean_absolute_difference_in_changes_between_members_as_percent_of_their_mean_size": 60.6}, "r²SCAN+rVV10 against r²SCAN": {"on_each_member's_sign": {"agree": 2, "disagree": 0}, "on_each_pair's_order": {"agree": 1, "disagree": 0}, "mean_difference": -22.5, "mean_absolute_difference_as_percent_of_the_mean_size": 4.4, "mean_absolute_difference_in_changes_between_members_as_percent_of_their_mean_size": 36.6}, "HSE06 against r²SCAN": {"on_each_member's_sign": {"agree": 2, "disagree": 0}, "on_each_pair's_order": {"agree": 1, "disagree": 0}, "mean_difference": -27.0, "mean_absolute_difference_as_percent_of_the_mean_size": 5.2, "mean_absolute_difference_in_changes_between_members_as_percent_of_their_mean_size": 43.9}}}, {"quantity": "the barrier to uniform reversal with the lattice held, in meV per cell", "methods_and_checks": ["Plane-wave PAW DFT in VASP, for free-standing layers with static nuclei, each in its method's own structure. Any values in HSE06 or the RPA are instead single points on the r²SCAN+rVV10 structures. Each layer's type of structure is assumed, and it may never have been made in that form. The layer has two puckered planes, in a rectangular cell of 4 atoms. Its polar shift is the metals' along x (armchair), against the chalcogens that they face across the layer. The barrier is the top of the path over the polar form, with that form's lattice held. A free lattice could instead turn its polar axis by way of the form with the shift along the diagonal, which lies far lower. Polarisations, energies and gaps weren't checked against measurements. r²SCAN+rVV10's polar displacements are 21% off those measured in bulk crystals."], "members": [{"member": "SiGeSeTe (Si and Se above, Ge and Te below)", "note": "In r²SCAN+rVV10, r²SCAN, PBEsol and LDA another form lies lower. In PBEsol and LDA its energies are single points with 20×20 k-points, which is finer than in most cases. Its own record lists a doubt.", "r²SCAN+rVV10": 513.95, "r²SCAN": 747.03, "PBEsol": 78.83, "LDA": 68.09, "HSE06": 533.84}, {"member": "Si₂SeTe (Si and Se above, Si and Te below)", "note": "In r²SCAN+rVV10, r²SCAN, PBEsol and LDA another form lies lower. In PBEsol and LDA its energies are single points with 20×20 k-points, which is finer than in most cases. In PBEsol with spin–orbit coupling and LDA a gap is under 0.15 eV, or closed. So small a gap is rough, since the k-mesh and the smearing can move it by a few hundredths of an eV or more. Its own record lists a doubt.", "r²SCAN+rVV10": 346.75, "r²SCAN": 611.54, "PBEsol": 47.36, "LDA": 43.35, "HSE06": 377.03}, {"member": "SnSiSeTe (Si and Se above, Sn and Te below)", "note": "In r²SCAN+rVV10, r²SCAN, PBEsol and LDA another form lies lower. Its own record lists a doubt.", "r²SCAN+rVV10": 706.39, "r²SCAN": 819.7, "PBEsol": 247.52, "LDA": 213.24, "HSE06": 757.37}], "agreement": {"margin": 0.5, "all methods": {"on_each_member's_sign": {"agree": 3, "disagree": 0}, "on_each_pair's_order": {"agree": 3, "disagree": 0}}, "r²SCAN against r²SCAN+rVV10": {"on_each_member's_sign": {"agree": 3, "disagree": 0}, "on_each_pair's_order": {"agree": 3, "disagree": 0}, "mean_difference": 204.0, "mean_absolute_difference_as_percent_of_the_mean_size": 39.0, "mean_absolute_difference_in_changes_between_members_as_percent_of_their_mean_size": 42.1}, "PBEsol against r²SCAN+rVV10": {"on_each_member's_sign": {"agree": 3, "disagree": 0}, "on_each_pair's_order": {"agree": 3, "disagree": 0}, "mean_difference": -398.0, "mean_absolute_difference_as_percent_of_the_mean_size": 76.2, "mean_absolute_difference_in_changes_between_members_as_percent_of_their_mean_size": 44.3}, "LDA against r²SCAN+rVV10": {"on_each_member's_sign": {"agree": 3, "disagree": 0}, "on_each_pair's_order": {"agree": 3, "disagree": 0}, "mean_difference": -414.0, "mean_absolute_difference_as_percent_of_the_mean_size": 79.3, "mean_absolute_difference_in_changes_between_members_as_percent_of_their_mean_size": 52.8}, "HSE06 against r²SCAN+rVV10": {"on_each_member's_sign": {"agree": 3, "disagree": 0}, "on_each_pair's_order": {"agree": 3, "disagree": 0}, "mean_difference": 33.7, "mean_absolute_difference_as_percent_of_the_mean_size": 6.5, "mean_absolute_difference_in_changes_between_members_as_percent_of_their_mean_size": 8.6}}}, {"quantity": "the energy with no polar shift over the polar form's, on that form's lattice, in meV per cell", "methods_and_checks": ["Plane-wave PAW DFT in VASP, for free-standing layers with static nuclei, each in its method's own structure. Any values in HSE06 or the RPA are instead single points on the r²SCAN+rVV10 structures. Each layer's type of structure is assumed, and it may never have been made in that form. The layer has two puckered planes, in a rectangular cell of 4 atoms. Its polar shift is the metals' along x (armchair), against the chalcogens that they face across the layer. The barrier is the top of the path over the polar form, with that form's lattice held. A free lattice could instead turn its polar axis by way of the form with the shift along the diagonal, which lies far lower. Polarisations, energies and gaps weren't checked against measurements. r²SCAN+rVV10's polar displacements are 21% off those measured in bulk crystals."], "members": [{"member": "SiGeSeTe (Si and Se above, Ge and Te below)", "note": "In r²SCAN+rVV10, r²SCAN, PBEsol and LDA another form lies lower. In PBEsol and LDA its energies are single points with 20×20 k-points, which is finer than in most cases. Its own record lists a doubt.", "r²SCAN+rVV10": 603.99, "r²SCAN": 950.26, "PBEsol": 123.56, "LDA": 108.3, "HSE06": 630.26}, {"member": "Si₂SeTe (Si and Se above, Si and Te below)", "note": "In r²SCAN+rVV10, r²SCAN, PBEsol and LDA another form lies lower. In PBEsol and LDA its energies are single points with 20×20 k-points, which is finer than in most cases. In PBEsol with spin–orbit coupling and LDA a gap is under 0.15 eV, or closed. So small a gap is rough, since the k-mesh and the smearing can move it by a few hundredths of an eV or more. Its own record lists a doubt.", "r²SCAN+rVV10": 406.57, "r²SCAN": 837.11, "PBEsol": 72.49, "LDA": 66.75, "HSE06": 449.5}, {"member": "SnSiSeTe (Si and Se above, Sn and Te below)", "note": "In r²SCAN+rVV10, r²SCAN, PBEsol and LDA another form lies lower. Its own record lists a doubt.", "r²SCAN+rVV10": 876.47, "r²SCAN": 1052.34, "PBEsol": 353.72, "LDA": 308.45, "HSE06": 928.56}], "agreement": {"margin": 0.5, "all methods": {"on_each_member's_sign": {"agree": 3, "disagree": 0}, "on_each_pair's_order": {"agree": 3, "disagree": 0}}, "r²SCAN against r²SCAN+rVV10": {"on_each_member's_sign": {"agree": 3, "disagree": 0}, "on_each_pair's_order": {"agree": 3, "disagree": 0}, "mean_difference": 318.0, "mean_absolute_difference_as_percent_of_the_mean_size": 50.5, "mean_absolute_difference_in_changes_between_members_as_percent_of_their_mean_size": 54.2}, "PBEsol against r²SCAN+rVV10": {"on_each_member's_sign": {"agree": 3, "disagree": 0}, "on_each_pair's_order": {"agree": 3, "disagree": 0}, "mean_difference": -446.0, "mean_absolute_difference_as_percent_of_the_mean_size": 70.9, "mean_absolute_difference_in_changes_between_members_as_percent_of_their_mean_size": 40.2}, "LDA against r²SCAN+rVV10": {"on_each_member's_sign": {"agree": 3, "disagree": 0}, "on_each_pair's_order": {"agree": 3, "disagree": 0}, "mean_difference": -468.0, "mean_absolute_difference_as_percent_of_the_mean_size": 74.4, "mean_absolute_difference_in_changes_between_members_as_percent_of_their_mean_size": 48.6}, "HSE06 against r²SCAN+rVV10": {"on_each_member's_sign": {"agree": 3, "disagree": 0}, "on_each_pair's_order": {"agree": 3, "disagree": 0}, "mean_difference": 40.4, "mean_absolute_difference_as_percent_of_the_mean_size": 6.4, "mean_absolute_difference_in_changes_between_members_as_percent_of_their_mean_size": 5.5}}}, {"quantity": "the polar shift along x, in Å", "methods_and_checks": ["Plane-wave PAW DFT in VASP, for free-standing layers with static nuclei, each in its method's own structure. Any values in HSE06 or the RPA are instead single points on the r²SCAN+rVV10 structures. Each layer's type of structure is assumed, and it may never have been made in that form. The layer has two puckered planes, in a rectangular cell of 4 atoms. Its polar shift is the metals' along x (armchair), against the chalcogens that they face across the layer. The barrier is the top of the path over the polar form, with that form's lattice held. A free lattice could instead turn its polar axis by way of the form with the shift along the diagonal, which lies far lower. Polarisations, energies and gaps weren't checked against measurements. r²SCAN+rVV10's polar displacements are 21% off those measured in bulk crystals."], "members": [{"member": "SiGeSeTe (Si and Se above, Ge and Te below)", "note": "In r²SCAN+rVV10, r²SCAN, PBEsol and LDA another form lies lower. In PBEsol and LDA its energies are single points with 20×20 k-points, which is finer than in most cases. Its own record lists a doubt.", "r²SCAN+rVV10": 0.568, "r²SCAN": 0.694, "PBEsol": 0.322, "LDA": 0.308}, {"member": "Si₂SeTe (Si and Se above, Si and Te below)", "note": "In r²SCAN+rVV10, r²SCAN, PBEsol and LDA another form lies lower. In PBEsol and LDA its energies are single points with 20×20 k-points, which is finer than in most cases. In PBEsol with spin–orbit coupling and LDA a gap is under 0.15 eV, or closed. So small a gap is rough, since the k-mesh and the smearing can move it by a few hundredths of an eV or more. Its own record lists a doubt.", "r²SCAN+rVV10": 0.496, "r²SCAN": 0.662, "PBEsol": 0.285, "LDA": 0.277}, {"member": "SnSiSeTe (Si and Se above, Sn and Te below)", "note": "In r²SCAN+rVV10, r²SCAN, PBEsol and LDA another form lies lower. Its own record lists a doubt.", "r²SCAN+rVV10": 0.675, "r²SCAN": 0.747, "PBEsol": 0.444, "LDA": 0.421}], "agreement": {"margin": 0.01, "all methods": {"on_each_member's_sign": {"agree": 3, "disagree": 0}, "on_each_pair's_order": {"agree": 3, "disagree": 0}}, "r²SCAN against r²SCAN+rVV10": {"on_each_member's_sign": {"agree": 3, "disagree": 0}, "on_each_pair's_order": {"agree": 3, "disagree": 0}, "mean_difference": 0.121, "mean_absolute_difference_as_percent_of_the_mean_size": 20.9, "mean_absolute_difference_in_changes_between_members_as_percent_of_their_mean_size": 52.5}, "PBEsol against r²SCAN+rVV10": {"on_each_member's_sign": {"agree": 3, "disagree": 0}, "on_each_pair's_order": {"agree": 3, "disagree": 0}, "mean_difference": -0.229, "mean_absolute_difference_as_percent_of_the_mean_size": 39.6, "mean_absolute_difference_in_changes_between_members_as_percent_of_their_mean_size": 19.6}, "LDA against r²SCAN+rVV10": {"on_each_member's_sign": {"agree": 3, "disagree": 0}, "on_each_pair's_order": {"agree": 3, "disagree": 0}, "mean_difference": -0.244, "mean_absolute_difference_as_percent_of_the_mean_size": 42.2, "mean_absolute_difference_in_changes_between_members_as_percent_of_their_mean_size": 22.9}}}, {"quantity": "the gap, in eV", "methods_and_checks": ["Plane-wave PAW DFT in VASP, for free-standing layers with static nuclei, each in its method's own structure. Any values in HSE06 or the RPA are instead single points on the r²SCAN+rVV10 structures. Each layer's type of structure is assumed, and it may never have been made in that form. The layer has two puckered planes, in a rectangular cell of 4 atoms. Its polar shift is the metals' along x (armchair), against the chalcogens that they face across the layer. The barrier is the top of the path over the polar form, with that form's lattice held. A free lattice could instead turn its polar axis by way of the form with the shift along the diagonal, which lies far lower. Polarisations, energies and gaps weren't checked against measurements. r²SCAN+rVV10's polar displacements are 21% off those measured in bulk crystals."], "members": [{"member": "SiGeSeTe (Si and Se above, Ge and Te below)", "note": "In r²SCAN+rVV10, r²SCAN, PBEsol and LDA another form lies lower. In PBEsol and LDA its energies are single points with 20×20 k-points, which is finer than in most cases. Its own record lists a doubt.", "r²SCAN+rVV10": 1.021, "r²SCAN": 1.446, "PBEsol": 0.522, "PBEsol with spin–orbit coupling": 0.49, "LDA": 0.471, "HSE06": 1.309}, {"member": "Si₂SeTe (Si and Se above, Si and Te below)", "note": "In r²SCAN+rVV10, r²SCAN, PBEsol and LDA another form lies lower. In PBEsol and LDA its energies are single points with 20×20 k-points, which is finer than in most cases. In PBEsol with spin–orbit coupling and LDA a gap is under 0.15 eV, or closed. So small a gap is rough, since the k-mesh and the smearing can move it by a few hundredths of an eV or more. Its own record lists a doubt.", "r²SCAN+rVV10": 0.679, "r²SCAN": 1.107, "PBEsol": 0.167, "PBEsol with spin–orbit coupling": 0.143, "LDA": 0.142, "HSE06": 0.953}, {"member": "SnSiSeTe (Si and Se above, Sn and Te below)", "note": "In r²SCAN+rVV10, r²SCAN, PBEsol and LDA another form lies lower. Its own record lists a doubt.", "r²SCAN+rVV10": 1.026, "r²SCAN": 1.124, "PBEsol": 0.524, "PBEsol with spin–orbit coupling": 0.451, "LDA": 0.512, "HSE06": 1.235}], "agreement": {"margin": 0.02, "all methods": {"on_each_member's_sign": {"agree": 3, "disagree": 0}, "on_each_pair's_order": {"agree": 1, "disagree": 1, "too_close_to_tell": 1}}, "r²SCAN against r²SCAN+rVV10": {"on_each_member's_sign": {"agree": 3, "disagree": 0}, "on_each_pair's_order": {"agree": 1, "disagree": 0, "too_close_to_tell": 2}, "mean_difference": 0.317, "mean_absolute_difference_as_percent_of_the_mean_size": 34.9, "mean_absolute_difference_in_changes_between_members_as_percent_of_their_mean_size": 95.1}, "PBEsol against r²SCAN+rVV10": {"on_each_member's_sign": {"agree": 3, "disagree": 0}, "on_each_pair's_order": {"agree": 2, "disagree": 0, "too_close_to_tell": 1}, "mean_difference": -0.504, "mean_absolute_difference_as_percent_of_the_mean_size": 55.5, "mean_absolute_difference_in_changes_between_members_as_percent_of_their_mean_size": 3.7}, "PBEsol with spin–orbit coupling against r²SCAN+rVV10": {"on_each_member's_sign": {"agree": 3, "disagree": 0}, "on_each_pair's_order": {"agree": 2, "disagree": 0, "too_close_to_tell": 1}, "mean_difference": -0.547, "mean_absolute_difference_as_percent_of_the_mean_size": 60.2, "mean_absolute_difference_in_changes_between_members_as_percent_of_their_mean_size": 12.7}, "LDA against r²SCAN+rVV10": {"on_each_member's_sign": {"agree": 3, "disagree": 0}, "on_each_pair's_order": {"agree": 2, "disagree": 0, "too_close_to_tell": 1}, "mean_difference": -0.534, "mean_absolute_difference_as_percent_of_the_mean_size": 58.7, "mean_absolute_difference_in_changes_between_members_as_percent_of_their_mean_size": 10.4}, "HSE06 against r²SCAN+rVV10": {"on_each_member's_sign": {"agree": 3, "disagree": 0}, "on_each_pair's_order": {"agree": 2, "disagree": 0, "too_close_to_tell": 1}, "mean_difference": 0.257, "mean_absolute_difference_as_percent_of_the_mean_size": 28.3, "mean_absolute_difference_in_changes_between_members_as_percent_of_their_mean_size": 22.8}}}]}